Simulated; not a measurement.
{"formula": "PtAl", "space_group": "P2_13", "property": "a calculation that gave no result", "of": {"calculation": "a search for hops in a learned potential", "settings": {"ion": "Al", "by": "vacancy"}}, "method": {"name": "a search for hops in a learned potential, for the crystal as relaxed in r²SCAN", "program": "UPET 0.3.1, and the DFT code"}, "caution": "The crystal's structure or ground state is in some doubt; see the notes after the results.", "structure": {"cell": {"a": 4.879}, "sites": [["Pt", "4a", 0.0951, 0.0951, 0.0951], ["Al", "4a", 0.4059, 0.4059, 0.4059]], "relaxed_in": "r²SCAN", "starting_structure": "a calculated one from the Materials Project"}, "ground_state": {"method": "r²SCAN", "program": "dft", "energy_above_hull_meV_per_atom": 0, "magnetic_order": "none"}, "notes_on_the_results": {"notes": ["No barrier is given for Al by vacancies, since the lowest path that was found between Al's own sites needs a hop of 3.02 Å, while Pt's lie 2.60 Å from them, so that a cycle of jumps through those, which isn't tried, may be lower. So DFT had no sound path to calculate. The search ran in the learned potential PET-MAD, in a supercell of 64 atoms that repeats every 9.8 Å, with the crystal's lattice held. The vacancy and its saddles were then relaxed again in a cell of 256 atoms (16.9 Å), whose energies are given. Energies are counted from the vacancy's lowest form. The lowest hop is one of 3.02 Å, with its saddle at 1.06 eV. Of 2 candidate hops, 1 was followed to a saddle. As the potential relaxes them, without DFT, the hops that it followed to a saddle cross the crystal in all three directions at 1.06 eV, which fails a check and may be far off. That figure doesn't count as a value. Every barrier, place, length and energy here, but the perfect crystal's, comes from structures that the learned potential relaxed and DFT didn't. Within one search, any second potential only recalculates the energies, with no atom moved, and its figures aren't given here.", "The remaining notes are on the crystal's structure and ground state.", "Learned potentials relaxed some other structures of this formula and put them higher, and DFT didn't calculate them, so one may still be lower.", "Spin–orbit coupling takes the ground state's density of states at the Fermi level from 0.14 to 0.17 per eV per atom."]}, "run_times": {"this_calculation": ["The learned potential PET-MAD, relaxations and nudged elastic bands for a vacancy's hops, then single points of the smaller cell in PET-OMat (63 atoms, at least 1 path, minima and saddles relaxed again with 255 atoms): 78 s on 16 vCPUs (Intel Xeon)."]}}